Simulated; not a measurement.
{"formula": "Al2AmTe4", "space_group": "P4/nbm", "property": "band gap", "method": {"name": "HSE06, without phonons or spin–orbit coupling", "program": "our DFT code", "known_error": "We have no test on such magnets, and in our tests on four magnetic dioxides of actinides HSE06 missed the measured gap by 0.3 eV on average."}, "notes": ["The least direct gap is taken within one spin.", "With americium this gap may depend on the code: in our one test, of its diiodide, VASP's was 0.4 eV narrower than our DFT code's.", "Spin–orbit coupling, which is left out, splits the 5f bands of americium, and may change this gap markedly.", "HSE06 with spin–orbit coupling isn't set up here for magnets.", "The remaining notes are on the crystal's structure and ground state.", "Nearly all the compounds of Am from which the hull is built are copies of like elements' compounds, so a missing competing phase is likelier than usual.", "A partly filled 5f shell has several states in r²SCAN, and a calculation can end in one that is up to 0.1 eV per atom above the lowest, with another gap and another ranking of the magnetic orders. In our tests against measurement, r²SCAN bound trivalent americium too weakly, by about 0.8 eV for each Am atom, and tetravalent by 0.4. So it can make americium divalent where it really isn't.", "The ground state's moments on americium are the spins alone, without the orbital moments that spin–orbit coupling brings. In trivalent americium, the usual kind, the orbital moment cancels the spin, so americium may really have no moment.", "r²SCAN+rVV10 can choose the wrong magnetic order, or give one to a crystal that really has none."], "caution": "The crystal's structure or ground state is in some doubt; see the notes after the results.", "structure": {"origin_choice": 2, "cell": {"a": 8.125, "c": 6.72}, "sites": [["Al", "2c", 0.75, 0.25, 0], ["Al", "2d", 0.75, 0.25, 0.5], ["Am", "2a", 0.25, 0.25, 0], ["Te", "8m", 0.0735, 0.9265, 0.2486]], "relaxed_in": "r²SCAN+rVV10", "starting_structure": "a guess, made by putting other elements into another crystal's structure, with its cell estimated from like compounds, by learned potentials and a fit to DFT's volumes"}, "values": {"band_gap_eV": 1.1, "gap_type": "indirect", "valence_top_at": "M", "conduction_bottom_at": "Γ", "least_direct_gap_eV": 1.32, "least_direct_gap_at": "Γ", "band_gap_with_spin_orbit_eV": null}, "ground_state": {"method": "r²SCAN+rVV10", "program": "our DFT code", "energy_above_hull_meV_per_atom": 0, "band_gap_eV": 0.21, "band_gap_with_spin_orbit_eV": 0.0, "magnetic_order": "ferromagnetic", "kind_of_order_is_decided_in_this_method": false}, "notes_on_the_results": {"notes": ["Both edges belong to the majority spin.", "The remaining notes are on the crystal's structure and ground state.", "The magnetic order is undecided, since the lowest states are too close to rank with confidence.", "The gap depends on the order: in r²SCAN+rVV10 and on the same k-points, another state, with opposed spins and no net moment, has a gap that is 0.16 eV wider."]}, "run_times": {"this_property": ["Our DFT code, HSE06 single point with band energies (14 atoms, 3×3×3 k-mesh, bands at 5 k-points, spin-polarised): 2.8 min on 16 vCPUs (AMD EPYC).", "Our DFT code, PBEsol+U single point (14 atoms, 8 k-points, spin-polarised): 17 s on 4 vCPUs (Intel Xeon).", "Our DFT code, HSE06 single point (14 atoms, 3×3×3 k-mesh, spin-polarised): 2.1 min on 16 vCPUs (Intel Xeon).", "Together these used 80 vCPU-minutes."]}}